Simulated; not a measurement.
{"formula": "HgZn3Se4", "space_group": "Pmn2_1", "property": "point defect", "of": {"defect": "Se on Hg's site"}, "method": {"name": "r²SCAN+rVV10 supercell at one k-point, searched from several starting structures in PBEsol, corrected for its size, and set against HSE06's band edges", "program": "VASP 6.6.1, with our DFT code for the band edges and the permittivity, and pydefect 0.10.1 for the correction", "known_error": "This sort of defect wasn't checked systematically, but donors' levels deeper than 0.1 eV were 0.4 eV from measured ones on average, and anion vacancies' 0.6 eV; formation energies were 0.5 eV off for Schottky and Frenkel pairs, nearly all in halides, and a like calculation of neutral oxygen vacancies was 0.8 eV off."}, "notes": ["Charges from +4 to −2 were calculated, in a supercell of 48 atoms whose images lie 9.7 Å apart. There, at one mean-value k-point, away from Γ, VASP relaxed 27 defect structures with PBEsol, and then, with r²SCAN+rVV10, the best at each charge that the defect held. A relaxation stops, often at its first step in the second functional, once it is predicted to gain under 4 meV more in the first or 8 meV in the second, and that gain is counted. One that runs out of steps may have up to 50 meV left. The size correction (after Kumagai and Oba) uses a static permittivity of 10.9 to 11.7 by axis.", "The remaining notes are on the crystal's structure and ground state.", "Without spin–orbit coupling, a narrow gap in r²SCAN+rVV10 of a compound of Sb, Te, Hg or Tl can be too wide as well as too narrow."], "caution": "Some of these results are doubtful; see the notes after them.", "values": {"host_band_gap_eV": 1.69, "stable_charges": [1, 0, -2], "further_charges_may_be_stable": true, "transition_levels": [{"charges": "+1/0", "above_valence_band_eV": 0.29, "below_conduction_band_eV": 1.4}, {"charges": "0/-2", "above_valence_band_eV": 1.44, "below_conduction_band_eV": 0.25}], "formation_energy_with_fermi_level_at_valence_band_top_eV": {"+2": 1.18, "+1": 1.11, "0": 1.41, "-1": 2.94, "-2": 4.29}, "formation_energy_with_fermi_level_in_mid_gap_eV": 1.41, "growth_for_these_energies": {"favours_the_defect": "most", "chemical_potentials_from_elements_at_0_K_eV": {"Se": 0.0, "Hg": -0.51}, "in_equilibrium_with": ["the phases into which the crystal would decompose, in its place", "elemental Se", "solid HgSe from the Materials Project"]}, "opposite_growth": {"chemical_potentials_from_elements_at_0_K_eV": {"Se": -0.51, "Hg": 0.0}, "in_equilibrium_with": ["the phases into which the crystal would decompose, in its place", "elemental Hg", "solid HgSe from the Materials Project"], "adds_to_formation_energy_eV": 1.01}, "unpaired_electrons": {"+1": 1, "0": 0, "-2": 0}, "capture_of_a_carrier": {"charge_before": -2, "captures": "hole", "zero_phonon_line_eV": 1.36, "relaxation_energy_eV": 0.47, "mean_phonon_energy_meV": 15, "huang_rhys_factor": 32.4, "classical_barrier_to_nonradiative_capture_eV": 0.41, "emission_peak_if_radiative_eV": 0.88, "emission_width_at_300_K_eV": 0.37}}, "structure": {"cell": {"a": 8.127, "b": 7.031, "c": 6.69}, "sites": [["Hg", "2a", 0, 0.1651, 0], ["Zn", "2a", 0, 0.8261, 0.4948], ["Zn", "4b", 0.2495, 0.3357, 0.4927], ["Se", "2a", 0, 0.161, 0.3953], ["Se", "2a", 0, 0.8109, 0.86], ["Se", "4b", 0.2364, 0.6579, 0.3583]], "relaxed_in": "r²SCAN+rVV10", "starting_structure": "a calculated one from the Alexandria database"}, "ground_state": {"method": "r²SCAN+rVV10", "program": "our DFT code", "energy_above_hull_meV_per_atom": 15, "magnetic_order": "none"}, "notes_on_the_results": {"notes": ["Aligned by the mean electrostatic potential, HSE06's valence-band top lies 0.30 eV below r²SCAN+rVV10's, and its conduction-band bottom 0.28 eV above r²SCAN+rVV10's, whose gap is 1.12 eV with the supercell's settings. These values leave out spin–orbit coupling, which narrows the ground state's gap by 0.10 eV. Unless it is said below, a deep level stays put while those edges move, so its depth changes by that edge's shift.", "The level (0/−2) takes more than one electron at once, but there the charge −1 lies 0.09 eV higher, so near that a negative U isn't shown.", "At a charge of +1, with one unpaired electron and 78% of the atoms' spin on two Se, it has 4 Se at 2.56 to 3.10 Å, where Hg had 4 Se at 2.65 Å, and lies 0.6 Å off the site. At a charge of 0, it has 3 Se at 2.56 to 2.60 Å, where Hg had 4 Se at 2.65 Å (of which 1 Se is now 3.43 Å away), and lies 0.9 Å off the site. At a charge of −2, it has 1 Zn at 2.41 Å and 2 Se at 2.43 to 2.79 Å, where Hg had 4 Se at 2.65 Å (of which 2 Se are now 3.48 Å away), and lies 1.5 Å off the site, and one Se atom has moved 0.8 Å away from the defect's site.", "At a charge of +2 it or the atoms near it can rearrange, but the best such structure that was found misses being stable by 0.06 eV where it comes nearest: it has 4 Se at 2.56 to 2.66 Å, where Hg had 4 Se at 2.65 Å.", "These energies put the crystal 15 meV per atom above its competing phases of other formulas, which is within the functional's error, so it is taken as level with them, which narrows the chemical potentials' range or fixes them.", "At a charge of −2 the defect can capture a hole from the valence-band top, which frees 1.36 eV. The atoms then move, by 9.0 amu^½ Å in mass-weighted distance, and give 0.47 eV to phonons, so the emission peaks at 0.88 eV. Of that relaxation, 0.08 eV is the correction for the cell's size, mostly for the ions' polarisation beyond it. The motion and its forces are only those within the cell. By the forces that set off that motion, the phonons' mean energy is 15 meV, and so the Huang–Rhys factor is 32. That makes the band 0.20 eV wide at half its height in the cold, and 0.37 eV at 300 K. The two states' parabolas cross 0.41 eV up, which is the classical barrier to capture without light. Any error in HSE06's gap passes into these energies. This capture is at the level (−1/−2), 1.36 eV above the valence-band top and 0.33 eV below the conduction-band bottom. That isn't among the levels above, since the state at a charge of −1 misses being stable by 0.09 eV where it comes nearest. In that state, with one unpaired electron and 56% of the atoms' spin on one Se, it has 3 Se at 2.50 to 3.04 Å, where Hg had 4 Se at 2.65 Å (of which 1 Se is now 3.41 Å away), and lies 1.1 Å off the site. Stiff modes rule the phonons' mean energy, so the Huang–Rhys factor is a lower bound. In our tests in GaN, this method's emission peaks were 0.15 to 0.9 eV too low.", "That near the conduction-band bottom, and at so high a charge, (0/−2) may not lie in the gap at all, given the error of the correction for the cell's size.", "The level (+1/0) lies inside r²SCAN's own valence band, and would leave the gap if it moved with that edge to HSE06's. The level (0/−2) lies inside r²SCAN's own conduction band, and would leave the gap if it moved with that edge to HSE06's. Only the nearest neighbours are listed, so longer bonds may be left out."]}, "run_times": {"this_property": ["Our DFT code, r²SCAN single point, 2 runs (16 atoms): 26 s (36 k-points) and 62 s (96 k-points) on 4 vCPUs (Intel Xeon).", "Our DFT code, r²SCAN single point with band energies (16 atoms, 36 k-points, bands at 72 k-points): 19 s on 16 vCPUs (AMD EPYC).", "Our DFT code, r²SCAN single point with band energies, 2 runs (16 atoms): 12 s (36 k-points, bands at 5 k-points) and 51 s (54 k-points, bands at 4 k-points) on 4 vCPUs.", "Our DFT code, HSE06 single point (16 atoms, 54 k-points): 4.9 min on 16 vCPUs (AMD EPYC).", "Our DFT code, r²SCAN DFPT Γ-point phonons, permittivity and Born charges with their ground state (16 atoms, 72 k-points, 150-point k-mesh for the density and further k-points of its own for the field's response): 16 min on 4 vCPUs (Intel Xeon 6975P-C).", "pydefect, finite-size charge corrections, 27 runs: 1 to 4 s each on 4 vCPUs (AMD EPYC), summing to 62 s.", "Its runs, timed or not, include those on the perfect crystal, and any on an element, but not those behind its hull of competing phases."]}}